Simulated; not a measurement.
{"pair": "C–Cl", "atomic_numbers": [6, 17], "series": ["Short-range repulsion between C and another atom", "Short-range repulsion between Cl and another atom"], "about": "The energy of two neutral atoms as they're pushed together, over that of the separate atoms in the same method. It sets how an ion scatters and slows in plasma etching, sputtering and implantation. Each value is that of the lowest electronic state found with the nuclei at rest. A real collision can be too fast to stay in that state, and can eject electrons, and in a solid the neighbours change the last few eV.", "method": "All-electron calculations in PySCF, spin-unrestricted, with scalar relativity (spin-free X2C), Gaussian nuclei, density fitting and no spin–orbit coupling. The basis is Dyall's uncontracted all-electron triple-zeta one, to which we added even-tempered diffuse functions, and d and f functions in its gaps. It has no counterpoise correction. Of the functionals, r²SCAN is the main one, and only ωB97M-V has a term for dispersion.", "search": "At each distance r²SCAN searched the spins and the numbers of filled σ, π, δ and φ orbitals, in the like double-zeta basis, with real orbitals and the symmetry C2v. It moved one electron at a time, tried the neighbouring distances' configurations and orbitals, and tried opposite spins on the two atoms. The other methods ranked up to twelve of its configurations within 2 eV of its lowest, in that basis. Its own lowest few and each of theirs were then run in the triple-zeta basis, where each method gives its lowest. They all start from r²SCAN's orbitals, so they can miss a state that it puts higher or lacks, as where Hartree–Fock would part the two spins further, or slide into another of the same symmetry. No solution's stability was tested, so one may be a saddle point, and too high. For each free atom, up to eight within 2 eV were run in every method. A d-block atom was also run from every high-spin filling of its s and d orbitals, and of their hybrids. Under about 100 eV, Hartree–Fock then made a like search of its own for the pair, and gives the lower of its two results. MP2 and CCSD(T) weren't run on that search's states.", "correlated_methods": "CCSD(T) is unrestricted MP2 in the triple-zeta basis, plus the difference between CCSD(T) and MP2 in the double-zeta one, without its highest empty orbitals. For the pair it's the lowest over the configurations that are lowest in r²SCAN, ωB97M-V or MP2. A run with an amplitude over 0.6 has broken down, and isn't counted, for the pair or for an atom. CCSD(T) also needs the same Hartree–Fock determinant in both bases. So under 100 eV it isn't given where a jump in the difference between their MP2 correlation energies suggests otherwise, as at about 0.2% of points. MP2 and CCSD(T) correlate all 23 electrons.", "formulas": "ZBL, Kr–C and Molière aren't calculations of this pair. They're the general screened Coulomb formulas that simulators of sputtering and implantation use, with the last two on Firsov's screening length, as in SDTrimSP's manual (Mutzke et al., report IPP 2019-02).", "numerical_checks": "A sample of 89 pairs was searched again, about twice as widely. Atoms with open d shells are the hardest to search, and there is one such atom in 39 of those pairs, and two in 14. Of the sample's 1845 distances, the second search was over 0.05 eV lower at 5 (at worst by 0.08 eV, for Mg–La at 2.2 Å, or 4% of its energy of 2.11 eV), and the first at 4 (at worst by 0.12 eV, for Br–Zr at 2 Å, or 7.1% of its energy of -1.67 eV). At 24 test geometries of 12 pairs, a much finer grid, exact integrals on the same density, and dropping fewer nearly dependent functions each moved r²SCAN's repulsion by at most 0.004 eV, and at most 0.7%.", "lab_check": "This sort of pair hasn't been checked against measurements, which we have only for pairs of noble gases. Pairs of noble gases missed our check against 26 curves of 14 pairs, which were fitted to the scattering of fast beams between 1954 and 1974, and mostly come from one review (Leonas, Sov. Phys. Usp. 15, 266 (1973)). At the middles of those curves, from 0.4 to 78 eV, r²SCAN's closest approach is off by a mean 5.4% (the mark was 5%, the signed mean is +3.7% and the worst 13%), CCSD(T)'s by 5.4% and the ZBL formula's by 9.7%. In its changes between pairs, of a mean 0.61 Å, r²SCAN is off by 21% (the mark was a third), with the right sign in 219 of the 222 over 0.1 Å.", "free_atoms_in_r²SCAN": {"C": {"spin": 2, "highest_filled_level_eV": -6.57}, "Cl": {"spin": 1, "highest_filled_level_eV": -8.44}}, "energies_eV": [{"distance_Å": 0.1, "r²SCAN": 7736.4, "LDA": 7729.6, "PBE0": 7736.0, "ωB97M-V": 7738.3, "Hartree–Fock": 7743.8, "MP2": 7737.1, "CCSD(T)": 7738.1, "ZBL": 7436.1, "Kr–C": 7767.6, "Molière": 7411.2}, {"distance_Å": 0.125, "r²SCAN": 5444.5, "LDA": 5437.4, "PBE0": 5443.9, "ωB97M-V": 5445.9, "Hartree–Fock": 5451.5, "MP2": 5444.9, "CCSD(T)": 5445.9, "ZBL": 5197.2, "Kr–C": 5450.8, "Molière": 5211.2}, {"distance_Å": 0.15, "r²SCAN": 4037.1, "LDA": 4029.7, "PBE0": 4036.6, "ωB97M-V": 4038.4, "Hartree–Fock": 4044.2, "MP2": 4037.8, "CCSD(T)": 4038.9, "ZBL": 3811.7, "Kr–C": 4017.5, "Molière": 3846.6}, {"distance_Å": 0.2, "r²SCAN": 2447.8, "LDA": 2440.1, "PBE0": 2447.6, "ωB97M-V": 2449.3, "Hartree–Fock": 2455.4, "MP2": 2449.6, "CCSD(T)": 2450.6, "ZBL": 2250.2, "Kr–C": 2404.5, "Molière": 2309.4}, {"distance_Å": 0.25, "r²SCAN": 1584.5, "LDA": 1577.7, "PBE0": 1584.2, "ωB97M-V": 1585.5, "Hartree–Fock": 1591.6, "MP2": 1585.8, "CCSD(T)": 1586.7, "ZBL": 1439.5, "Kr–C": 1565.9, "Molière": 1514.2}, {"distance_Å": 0.3, "r²SCAN": 1061.8, "LDA": 1056.0, "PBE0": 1061.5, "ωB97M-V": 1062.6, "Hartree–Fock": 1067.7, "MP2": 1062.5, "CCSD(T)": 1063.3, "ZBL": 971.2, "Kr–C": 1077.4, "Molière": 1055.0}, {"distance_Å": 0.35, "r²SCAN": 733.6, "LDA": 728.5, "PBE0": 733.4, "ωB97M-V": 734.3, "Hartree–Fock": 738.6, "MP2": 734.0, "CCSD(T)": 734.7, "ZBL": 681.2, "Kr–C": 770.5, "Molière": 768.4}, {"distance_Å": 0.4, "r²SCAN": 522.9, "LDA": 518.3, "PBE0": 522.8, "ωB97M-V": 523.6, "Hartree–Fock": 527.4, "MP2": 523.3, "CCSD(T)": 523.9, "ZBL": 492.4, "Kr–C": 567.0, "Molière": 578.6}, {"distance_Å": 0.45, "r²SCAN": 384.6, "LDA": 380.3, "PBE0": 384.5, "ωB97M-V": 385.3, "Hartree–Fock": 388.8, "MP2": 385.0, "CCSD(T)": 385.6, "ZBL": 364.7, "Kr–C": 426.8, "Molière": 447.1}, {"distance_Å": 0.5, "r²SCAN": 291.6, "LDA": 287.6, "PBE0": 291.5, "ωB97M-V": 292.2, "Hartree–Fock": 295.6, "MP2": 292.0, "CCSD(T)": 292.5, "ZBL": 275.7, "Kr–C": 327.0, "Molière": 352.4}, {"distance_Å": 0.6, "r²SCAN": 180.2, "LDA": 177.2, "PBE0": 180.2, "ωB97M-V": 180.9, "Hartree–Fock": 183.3, "MP2": 180.7, "CCSD(T)": 181.2, "ZBL": 165.3, "Kr–C": 200.5, "Molière": 228.7}, {"distance_Å": 0.7, "r²SCAN": 114.1, "LDA": 111.9, "PBE0": 114.1, "ωB97M-V": 114.8, "Hartree–Fock": 116.9, "MP2": 114.6, "CCSD(T)": 115.0, "ZBL": 104.2, "Kr–C": 128.6, "Molière": 154.5}, {"distance_Å": 0.8, "r²SCAN": 67.86, "LDA": 65.42, "PBE0": 67.58, "ωB97M-V": 67.77, "Hartree–Fock": 70.55, "MP2": 67.6, "CCSD(T)": 68.05, "ZBL": 68.28, "Kr–C": 85.45, "Molière": 107.3}, {"distance_Å": 0.9, "r²SCAN": 37.7, "LDA": 35.62, "PBE0": 37.48, "ωB97M-V": 37.61, "Hartree–Fock": 40.23, "MP2": 37.49, "CCSD(T)": 37.94, "ZBL": 46.05, "Kr–C": 58.42, "Molière": 75.89}, {"distance_Å": 1.0, "r²SCAN": 19.37, "LDA": 17.57, "PBE0": 19.21, "ωB97M-V": 19.3, "Hartree–Fock": 21.8, "MP2": 19.22, "CCSD(T)": 19.64, "ZBL": 31.79, "Kr–C": 40.88, "Molière": 54.46}, {"distance_Å": 1.1, "r²SCAN": 8.543, "LDA": 6.95, "PBE0": 8.424, "ωB97M-V": 8.492, "Hartree–Fock": 10.9, "MP2": 8.436, "CCSD(T)": 8.824, "ZBL": 22.37, "Kr–C": 29.15, "Molière": 39.51}, {"distance_Å": 1.2, "r²SCAN": 2.282, "LDA": 0.848, "PBE0": 2.192, "ωB97M-V": 2.263, "Hartree–Fock": 4.577, "MP2": 2.225, "CCSD(T)": 2.567, "ZBL": 16.0, "Kr–C": 21.11, "Molière": 28.91}, {"distance_Å": 1.3, "r²SCAN": -1.236, "LDA": -2.547, "PBE0": -1.301, "ωB97M-V": -1.22, "Hartree–Fock": 1.008, "MP2": -1.235, "CCSD(T)": -0.946, "ZBL": 11.6, "Kr–C": 15.49, "Molière": 21.31}, {"distance_Å": 1.4, "r²SCAN": -3.12, "LDA": -4.333, "PBE0": -3.161, "ωB97M-V": -3.068, "Hartree–Fock": -0.922, "MP2": -3.054, "CCSD(T)": -2.821, "ZBL": 8.517, "Kr–C": 11.49, "Molière": 15.81}], "closest_approach": {"about": "The turning point of a head-on collision with that energy in the centre-of-mass frame, by interpolating each method's energies.", "values": [{"energy_eV": 1, "distance_Å": {"r²SCAN": 1.23, "LDA": 1.197, "PBE0": 1.228, "ωB97M-V": 1.23, "Hartree–Fock": 1.3, "MP2": 1.229, "CCSD(T)": 1.237, "ZBL": 2.207, "Kr–C": 2.308, "Molière": 2.39}, "formulas'_errors_in_%_of_r²SCAN's_distance": {"ZBL": 79.5, "Kr–C": 87.6, "Molière": 94.3}, "of_the_methods_but_Hartree–Fock": {"spread_in_%_of_r²SCAN's_distance": 3.3, "against_ZBL": "all stop the atoms closer together"}}, {"energy_eV": 3, "distance_Å": {"r²SCAN": 1.185, "LDA": 1.158, "PBE0": 1.183, "ωB97M-V": 1.185, "Hartree–Fock": 1.237, "MP2": 1.184, "CCSD(T)": 1.191, "ZBL": 1.767, "Kr–C": 1.883, "Molière": 1.984}, "formulas'_errors_in_%_of_r²SCAN's_distance": {"ZBL": 49.1, "Kr–C": 58.9, "Molière": 67.4}, "of_the_methods_but_Hartree–Fock": {"spread_in_%_of_r²SCAN's_distance": 2.8, "against_ZBL": "all stop the atoms closer together"}}, {"energy_eV": 10, "distance_Å": {"r²SCAN": 1.083, "LDA": 1.065, "PBE0": 1.082, "ωB97M-V": 1.082, "Hartree–Fock": 1.111, "MP2": 1.082, "CCSD(T)": 1.086, "ZBL": 1.348, "Kr–C": 1.447, "Molière": 1.557}, "formulas'_errors_in_%_of_r²SCAN's_distance": {"ZBL": 24.4, "Kr–C": 33.7, "Molière": 43.7}, "of_the_methods_but_Hartree–Fock": {"spread_in_%_of_r²SCAN's_distance": 1.9, "against_ZBL": "all stop the atoms closer together"}}, {"energy_eV": 30, "distance_Å": {"r²SCAN": 0.936, "LDA": 0.926, "PBE0": 0.935, "ωB97M-V": 0.936, "Hartree–Fock": 0.949, "MP2": 0.935, "CCSD(T)": 0.937, "ZBL": 1.016, "Kr–C": 1.091, "Molière": 1.188}, "formulas'_errors_in_%_of_r²SCAN's_distance": {"ZBL": 8.6, "Kr–C": 16.6, "Molière": 26.9}, "of_the_methods_but_Hartree–Fock": {"spread_in_%_of_r²SCAN's_distance": 1.2, "against_ZBL": "all stop the atoms closer together"}}, {"energy_eV": 100, "distance_Å": {"r²SCAN": 0.727, "LDA": 0.722, "PBE0": 0.727, "ωB97M-V": 0.728, "Hartree–Fock": 0.732, "MP2": 0.727, "CCSD(T)": 0.728, "ZBL": 0.709, "Kr–C": 0.761, "Molière": 0.82}, "formulas'_errors_in_%_of_r²SCAN's_distance": {"ZBL": -2.4, "Kr–C": 4.7, "Molière": 12.8}, "of_the_methods_but_Hartree–Fock": {"spread_in_%_of_r²SCAN's_distance": 0.8, "against_ZBL": "all stop the atoms farther apart"}}, {"energy_eV": 300, "distance_Å": {"r²SCAN": 0.4946, "LDA": 0.4921, "PBE0": 0.4946, "ωB97M-V": 0.495, "Hartree–Fock": 0.4972, "MP2": 0.4949, "CCSD(T)": 0.4952, "ZBL": 0.4845, "Kr–C": 0.517, "Molière": 0.536}, "formulas'_errors_in_%_of_r²SCAN's_distance": {"ZBL": -2.0, "Kr–C": 4.5, "Molière": 8.3}, "of_the_methods_but_Hartree–Fock": {"spread_in_%_of_r²SCAN's_distance": 0.6, "against_ZBL": "all stop the atoms farther apart"}}, {"energy_eV": 1000, "distance_Å": {"r²SCAN": 0.3079, "LDA": 0.3071, "PBE0": 0.3078, "ωB97M-V": 0.308, "Hartree–Fock": 0.3086, "MP2": 0.3079, "CCSD(T)": 0.308, "ZBL": 0.2961, "Kr–C": 0.3107, "Molière": 0.308}, "formulas'_errors_in_%_of_r²SCAN's_distance": {"ZBL": -3.8, "Kr–C": 0.9, "Molière": 0.1}, "of_the_methods_but_Hartree–Fock": {"spread_in_%_of_r²SCAN's_distance": 0.3, "against_ZBL": "all stop the atoms farther apart"}}, {"energy_eV": 3000, "distance_Å": {"r²SCAN": 0.1785, "LDA": 0.1783, "PBE0": 0.1785, "ωB97M-V": 0.1786, "Hartree–Fock": 0.1788, "MP2": 0.1786, "CCSD(T)": 0.1786, "ZBL": 0.1715, "Kr–C": 0.1772, "Molière": 0.173}, "formulas'_errors_in_%_of_r²SCAN's_distance": {"ZBL": -3.9, "Kr–C": -0.8, "Molière": -3.1}, "of_the_methods_but_Hartree–Fock": {"spread_in_%_of_r²SCAN's_distance": 0.2, "against_ZBL": "all stop the atoms farther apart"}}]}, "momentum_transfer_cross_section": {"about": "The classical scattering integral of 1 − cos θ over the impact area, at that energy in the centre-of-mass frame, by our own quadrature. A calculated curve counts only where it's positive, so the pair's attraction is left out. The nuclear stopping is the energy that the moving atom loses to one at rest, integrated over the impact area, and so is that area times half its loss in a head-on collision. It's for the elements' mean masses, and leaves out electronic stopping.", "values": [{"energy_eV": 100, "area_Å²": {"r²SCAN": 2.01, "LDA": 1.98, "PBE0": 2.01, "ωB97M-V": 2.01, "Hartree–Fock": 2.04, "MP2": 2.01, "CCSD(T)": 2.01, "ZBL": 2.01, "Kr–C": 2.32, "Molière": 2.73}, "formulas'_errors_in_%_of_r²SCAN's_area": {"ZBL": 0.0, "Kr–C": 15.2, "Molière": 36.1}, "nuclear_stopping": {"C on Cl": {"energy_in_the_laboratory_eV": 134, "eV_Å²": {"r²SCAN": 102.0, "ZBL": 102.0}}, "Cl on C": {"energy_in_the_laboratory_eV": 395, "eV_Å²": {"r²SCAN": 300.0, "ZBL": 300.0}}}}, {"energy_eV": 300, "area_Å²": {"r²SCAN": 1.06, "LDA": 1.05, "PBE0": 1.06, "ωB97M-V": 1.06, "Hartree–Fock": 1.07, "MP2": 1.06, "CCSD(T)": 1.06, "ZBL": 0.983, "Kr–C": 1.13, "Molière": 1.26}, "formulas'_errors_in_%_of_r²SCAN's_area": {"ZBL": -7.1, "Kr–C": 6.4, "Molière": 19.5}, "nuclear_stopping": {"C on Cl": {"energy_in_the_laboratory_eV": 402, "eV_Å²": {"r²SCAN": 161.0, "ZBL": 149.0}}, "Cl on C": {"energy_in_the_laboratory_eV": 1185, "eV_Å²": {"r²SCAN": 474.0, "ZBL": 441.0}}}}, {"energy_eV": 1000, "area_Å²": {"r²SCAN": 0.423, "LDA": 0.42, "PBE0": 0.423, "ωB97M-V": 0.423, "Hartree–Fock": 0.425, "MP2": 0.423, "CCSD(T)": 0.423, "ZBL": 0.395, "Kr–C": 0.443, "Molière": 0.454}, "formulas'_errors_in_%_of_r²SCAN's_area": {"ZBL": -6.5, "Kr–C": 4.8, "Molière": 7.4}, "nuclear_stopping": {"C on Cl": {"energy_in_the_laboratory_eV": 1339, "eV_Å²": {"r²SCAN": 214.0, "ZBL": 200.0}}, "Cl on C": {"energy_in_the_laboratory_eV": 3951, "eV_Å²": {"r²SCAN": 632.0, "ZBL": 590.0}}}}, {"energy_eV": 3000, "area_Å²": {"r²SCAN": 0.161, "LDA": 0.16, "PBE0": 0.161, "ωB97M-V": 0.161, "Hartree–Fock": 0.161, "MP2": 0.161, "CCSD(T)": 0.161, "ZBL": 0.147, "Kr–C": 0.16, "Molière": 0.155}, "formulas'_errors_in_%_of_r²SCAN's_area": {"ZBL": -8.5, "Kr–C": -0.6, "Molière": -3.4}, "nuclear_stopping": {"C on Cl": {"energy_in_the_laboratory_eV": 4016, "eV_Å²": {"r²SCAN": 244.0, "ZBL": 224.0}}, "Cl on C": {"energy_in_the_laboratory_eV": 11854, "eV_Å²": {"r²SCAN": 721.0, "ZBL": 660.0}}}}]}, "electronic_states": {"about": "In r²SCAN. The screening is the energy as a share of the bare nuclei's repulsion. The spin is the excess of electrons with one spin over those with the other, or 2S. Where S² is well over S(S + 1), the determinant mixes several spin states, and its spin needn't be the true ground state's. Other methods' spins are given where their lowest configuration's differs. A dipole is positive if the second atom's end is. The next configuration's energy is over the lowest's, and is given only where one that was run lies within 1 eV. It has to differ in its numbers of σ, π, δ or φ electrons, or of doubly filled orbitals.", "values": [{"distance_Å": 0.1, "screening": 0.527, "electrons": "13 σ, 10 π", "spin": 3, "S²": 3.75, "highest_filled_level_eV": -2.96, "dipole_D": 3.34, "starts_tried": 17}, {"distance_Å": 0.125, "screening": 0.463, "electrons": "13 σ, 10 π", "spin": 3, "S²": 3.75, "highest_filled_level_eV": -2.95, "dipole_D": 3.26, "starts_tried": 15}, {"distance_Å": 0.15, "screening": 0.412, "electrons": "13 σ, 10 π", "spin": 3, "S²": 3.75, "highest_filled_level_eV": -2.97, "dipole_D": 3.16, "starts_tried": 11}, {"distance_Å": 0.2, "screening": 0.333, "electrons": "13 σ, 10 π", "spin": 3, "S²": 3.75, "highest_filled_level_eV": -2.98, "dipole_D": 3.07, "spin_in_other_methods": {"LDA": 1, "ωB97M-V": 1}, "next_configuration_eV": 0.21, "starts_tried": 11}, {"distance_Å": 0.25, "screening": 0.27, "electrons": "12 σ, 11 π", "spin": 1, "S²": 0.76, "highest_filled_level_eV": -2.18, "dipole_D": -4.26, "spin_in_other_methods": {"Hartree–Fock": 3}, "next_configuration_eV": 0.96, "starts_tried": 11}, {"distance_Å": 0.3, "screening": 0.217, "electrons": "12 σ, 11 π", "spin": 1, "S²": 0.76, "highest_filled_level_eV": -2.75, "dipole_D": -4.2, "starts_tried": 11}, {"distance_Å": 0.35, "screening": 0.175, "electrons": "12 σ, 11 π", "spin": 1, "S²": 0.76, "highest_filled_level_eV": -2.99, "dipole_D": -4.1, "starts_tried": 11}, {"distance_Å": 0.4, "screening": 0.142, "electrons": "12 σ, 11 π", "spin": 1, "S²": 0.76, "highest_filled_level_eV": -3.04, "dipole_D": -3.99, "starts_tried": 10}, {"distance_Å": 0.45, "screening": 0.118, "electrons": "12 σ, 11 π", "spin": 1, "S²": 0.76, "highest_filled_level_eV": -3.01, "dipole_D": -3.88, "starts_tried": 11}, {"distance_Å": 0.5, "screening": 0.0993, "electrons": "12 σ, 11 π", "spin": 1, "S²": 0.76, "highest_filled_level_eV": -2.94, "dipole_D": -3.79, "starts_tried": 12}, {"distance_Å": 0.6, "screening": 0.0736, "electrons": "13 σ, 10 π", "spin": 3, "S²": 3.75, "highest_filled_level_eV": -3.35, "dipole_D": -0.44, "next_configuration_eV": 0.61, "starts_tried": 12}, {"distance_Å": 0.7, "screening": 0.0544, "electrons": "13 σ, 10 π", "spin": 3, "S²": 3.76, "highest_filled_level_eV": -4.0, "dipole_D": -1.44, "spin_in_other_methods": {"ωB97M-V": 1, "CCSD(T)": 1}, "next_configuration_eV": 0.65, "starts_tried": 11}, {"distance_Å": 0.8, "screening": 0.037, "electrons": "14 σ, 9 π", "spin": 1, "S²": 0.75, "highest_filled_level_eV": -3.93, "dipole_D": 2.56, "starts_tried": 9}, {"distance_Å": 0.9, "screening": 0.0231, "electrons": "14 σ, 9 π", "spin": 1, "S²": 0.75, "highest_filled_level_eV": -3.62, "dipole_D": 2.72, "starts_tried": 9}, {"distance_Å": 1.0, "screening": 0.0132, "electrons": "14 σ, 9 π", "spin": 1, "S²": 0.75, "highest_filled_level_eV": -3.58, "dipole_D": 2.9, "starts_tried": 9}, {"distance_Å": 1.1, "screening": 0.0064, "electrons": "14 σ, 9 π", "spin": 1, "S²": 0.76, "highest_filled_level_eV": -3.68, "dipole_D": 3.02, "starts_tried": 7}, {"distance_Å": 1.2, "screening": 0.00186, "electrons": "14 σ, 9 π", "spin": 1, "S²": 0.76, "highest_filled_level_eV": -3.87, "dipole_D": 3.02, "starts_tried": 6}, {"distance_Å": 1.3, "screening": -0.00109, "electrons": "14 σ, 9 π", "spin": 1, "S²": 0.76, "highest_filled_level_eV": -4.13, "dipole_D": 2.88, "starts_tried": 6}, {"distance_Å": 1.4, "screening": -0.00297, "electrons": "14 σ, 9 π", "spin": 1, "S²": 0.76, "highest_filled_level_eV": -4.45, "dipole_D": 2.6, "starts_tried": 6}]}, "convergence_with_the_basis": [{"distance_Å": 0.2, "r²SCAN_eV": {"double_zeta": 2455.9, "triple_zeta": 2447.8, "quadruple_zeta": 2447.3}, "triple_over_quadruple_in_%": 0.0}, {"distance_Å": 0.5, "r²SCAN_eV": {"double_zeta": 294.6, "triple_zeta": 291.6, "quadruple_zeta": 291.5}, "triple_over_quadruple_in_%": 0.0}, {"distance_Å": 0.9, "r²SCAN_eV": {"double_zeta": 38.61, "triple_zeta": 37.7, "quadruple_zeta": 37.63}, "triple_over_quadruple_in_%": 0.2}, {"distance_Å": 1.2, "r²SCAN_eV": {"double_zeta": 2.628, "triple_zeta": 2.282, "quadruple_zeta": 2.26}, "triple_over_quadruple_in_%": 1.0}], "against_VASP": {"about": "How close VASP's PAW files can come. These are other runs than those above: r²SCAN without spin and with Fermi smearing of 0.3 eV, for the pair and its atoms, so that both codes treat spin and occupations alike. The values are free energies. VASP had its PBE-made files, a cubic box of 11 Å and the stated cutoff. Its error is against PySCF with all electrons, and includes those of its frozen cores, its overlapping spheres, its cutoff and its box, and that of PySCF's basis. The box's reached 3.5% in tests with Cs, at 3 eV. VASP's error is given as a percentage only where the all-electron repulsion is over 3 eV. A null is a run that didn't converge or finish, as VASP's may not where its spheres overlap far.", "values": [{"distance_Å": 0.6, "all_electrons_eV": 179.8, "VASP_eV": {"C and Cl at 400 eV": 180.9, "C_h_GW and Cl_h at 900 eV": 171.6}, "error_in_%": {"C and Cl at 400 eV": 0.6, "C_h_GW and Cl_h at 900 eV": -4.6}}, {"distance_Å": 0.7, "all_electrons_eV": 113.7, "VASP_eV": {"C and Cl at 400 eV": 112.6, "C_h_GW and Cl_h at 900 eV": 111.6}, "error_in_%": {"C and Cl at 400 eV": -1.0, "C_h_GW and Cl_h at 900 eV": -1.8}}, {"distance_Å": 0.8, "all_electrons_eV": 66.89, "VASP_eV": {"C and Cl at 400 eV": 66.54, "C_h_GW and Cl_h at 900 eV": 66.02}, "error_in_%": {"C and Cl at 400 eV": -0.5, "C_h_GW and Cl_h at 900 eV": -1.3}}, {"distance_Å": 0.9, "all_electrons_eV": 36.69, "VASP_eV": {"C and Cl at 400 eV": 36.58, "C_h_GW and Cl_h at 900 eV": 36.03}, "error_in_%": {"C and Cl at 400 eV": -0.3, "C_h_GW and Cl_h at 900 eV": -1.8}}, {"distance_Å": 1.0, "all_electrons_eV": 18.34, "VASP_eV": {"C and Cl at 400 eV": 18.1, "C_h_GW and Cl_h at 900 eV": 17.94}, "error_in_%": {"C and Cl at 400 eV": -1.3, "C_h_GW and Cl_h at 900 eV": -2.2}}, {"distance_Å": 1.1, "all_electrons_eV": 7.506, "VASP_eV": {"C and Cl at 400 eV": 7.233, "C_h_GW and Cl_h at 900 eV": 7.295}, "error_in_%": {"C and Cl at 400 eV": -3.6, "C_h_GW and Cl_h at 900 eV": -2.8}}, {"distance_Å": 1.2, "all_electrons_eV": 1.258, "VASP_eV": {"C and Cl at 400 eV": 1.058, "C_h_GW and Cl_h at 900 eV": 1.148}}, {"distance_Å": 1.3, "all_electrons_eV": -2.233, "VASP_eV": {"C and Cl at 400 eV": -2.346, "C_h_GW and Cl_h at 900 eV": -2.293}}, {"distance_Å": 1.4, "all_electrons_eV": -4.076, "VASP_eV": {"C and Cl at 400 eV": -4.137, "C_h_GW and Cl_h at 900 eV": -4.112}}, {"distance_Å": 1.5, "all_electrons_eV": -4.944, "VASP_eV": {"C and Cl at 400 eV": -4.984, "C_h_GW and Cl_h at 900 eV": -4.969}}, {"distance_Å": 1.6, "all_electrons_eV": -5.239, "VASP_eV": {"C and Cl at 400 eV": -5.27, "C_h_GW and Cl_h at 900 eV": -5.257}}, {"distance_Å": 1.8, "all_electrons_eV": -4.975, "VASP_eV": {"C and Cl at 400 eV": -4.997, "C_h_GW and Cl_h at 900 eV": -4.984}}]}, "run_times": ["a free atom's levels in PySCF, in r²SCAN and then Hartree–Fock, to choose its frozen core, 2 runs (1 atoms): 2 s each on 16 vCPUs (AMD EPYC).", "all-electron runs of a free atom in PySCF: a search of its configurations in r²SCAN, and then LDA, PBE0, ωB97M-V, Hartree–Fock, MP2 and CCSD(T), 2 runs (1 atoms): 6 to 9 s each on 16 vCPUs (AMD EPYC).", "all-electron runs of the pair at each distance in PySCF: a search of its configurations in r²SCAN, and then LDA, PBE0, ωB97M-V, Hartree–Fock, MP2 and CCSD(T) (2 atoms): 1,414 s on 16 vCPUs (AMD EPYC).", "a search of the pair's configurations, in all-electron Hartree–Fock in PySCF (2 atoms): 20 s on 16 vCPUs (AMD EPYC).", "all-electron r²SCAN single points without spin in PySCF, of the pair and its atoms (2 atoms): 29 s on 16 vCPUs (AMD EPYC)."]}